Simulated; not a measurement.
{"formula": "Y5Pt2Au2", "space_group": "Cmce", "property": "Bader charges", "method": {"name": "r²SCAN, with Bader's analysis of the density", "program": "our DFT code", "known_error": "In our tests on over 100 crystals, our DFT code's and VASP's mean charges of an element differed by 0.01 e in the median, and by about 0.3 e at most, in perchlorates, where our DFT code's match a calculation with all the electrons."}, "notes": ["Sites are numbered by element in the order of the structure's list, and are given only where an element's atoms differ by 0.05 e or more.", "A Bader charge is not an oxidation state: in a salt it's usually smaller, and in an alloy it also counts how the atoms share the space.", "Our own script averages the atoms' charges, and gives any maximum of the density on a bond between two like atoms of a non-metal or metalloid to those atoms.", "Electrons between the atoms, as in an electride, count as an atom's unless the density has a maximum there.", "The values leave out spin–orbit coupling."], "structure": {"cell": {"a": 15.389, "b": 7.453, "c": 7.602}, "sites": [["Y", "4a", 0, 0, 0], ["Y", "16g", 0.1344, 0.1721, 0.33], ["Pt", "8f", 0, 0.1295, 0.632], ["Au", "8d", 0.2059, 0, 0]], "relaxed_in": "r²SCAN", "starting_structure": "a calculated one from the Alexandria database"}, "values": {"mean_charges_e": {"Y": 1.68, "Pt": -2.17, "Au": -2.04}, "charges_of_unlike_sites_e": {"Y1": 1.6, "Y2": 1.7}, "mean_basin_volumes_Å3": {"Y": 16.2, "Pt": 31.9, "Au": 36.5}}, "ground_state": {"method": "r²SCAN", "program": "our DFT code", "energy_above_hull_meV_per_atom": 32, "magnetic_order": "none"}, "run_times": {"this_property": ["Our DFT code, r²SCAN single point with Bader charges (18 atoms, 200 k-points): 18 s on 16 vCPUs (AMD EPYC)."]}}